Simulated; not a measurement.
{"series": "Capture at the levels of Ge_Al–v_O in α-Al₂O₃", "what_changes": "the charge", "about": "These values are gathered from the members' own records, and the series may have further members that aren't given here. A pair of members is compared in the methods that have both. The methods disagree on it if two put it in opposite orders, each by more than any stated margin, and it's otherwise too close to tell if one is within that margin. Signs are counted likewise. A percentage is null where the mean size is within the margin. Agreement between methods doesn't show that they're right.", "quantities": [{"quantity": "the level above the valence band, in eV", "methods_and_checks": ["DFT, in supercells of 120 to 224 sites, with the screened hybrid HSE06, r²SCAN with 1/ε∞ of exact exchange (DD-r²SCAN), the middle-range hybrid HISS and plain r²SCAN. Each has its own band edges and its own curves, along the line between the two charges' minima. A small v is a vacancy. HSE06's levels passed their lab check, missing 55 measured ones, mostly in Si, Ge and GaN, by 0.13 eV on average (10% of the gap), while HISS's and r²SCAN's failed it. HSE06's differences within a host missed by 0.14 eV, nearly their own mean size, its only three in oxides were about 0.4 eV too shallow, and no gate oxide or silicon nitride was checked."], "members": [{"member": "(+2/+1)", "note": "+2 is never the stable charge.", "HSE06": 2.26, "DD-r²SCAN": 3.44, "HISS": 2.94, "r²SCAN": 1.46}, {"member": "(+1/0)", "HSE06": 5.71, "DD-r²SCAN": 6.86, "HISS": 6.46, "r²SCAN": 4.87}, {"member": "(0/-1)", "HSE06": 5.99, "DD-r²SCAN": 7.27, "HISS": 6.77, "r²SCAN": 5.27}, {"member": "(-1/-2)", "note": "Its own record has further notes.", "HSE06": 6.64, "DD-r²SCAN": 7.38, "HISS": 7.1, "r²SCAN": 5.8}, {"member": "(-2/-3)", "note": "Its own record has further notes. The search for starts, in HSE06 or r²SCAN, met a state well under its own lowest Ge_Al–v_O(-3), at this charge or another, in which the host had rearranged further or another defect had formed. That state wasn't taken as a start.", "HSE06": 7.0, "DD-r²SCAN": 8.22, "HISS": 7.75, "r²SCAN": 6.29}], "agreement": {"margin": 0.03, "all methods": {"on_each_member's_sign": {"agree": 5, "disagree": 0}, "on_each_pair's_order": {"agree": 10, "disagree": 0}}, "DD-r²SCAN against HSE06": {"on_each_member's_sign": {"agree": 5, "disagree": 0}, "on_each_pair's_order": {"agree": 10, "disagree": 0}, "mean_difference": 1.11, "mean_absolute_difference_as_percent_of_the_mean_size": 20.2, "mean_absolute_difference_in_changes_between_members_as_percent_of_their_mean_size": 11.0}, "HISS against HSE06": {"on_each_member's_sign": {"agree": 5, "disagree": 0}, "on_each_pair's_order": {"agree": 10, "disagree": 0}, "mean_difference": 0.684, "mean_absolute_difference_as_percent_of_the_mean_size": 12.4, "mean_absolute_difference_in_changes_between_members_as_percent_of_their_mean_size": 6.8}, "r²SCAN against HSE06": {"on_each_member's_sign": {"agree": 5, "disagree": 0}, "on_each_pair's_order": {"agree": 10, "disagree": 0}, "mean_difference": -0.782, "mean_absolute_difference_as_percent_of_the_mean_size": 14.2, "mean_absolute_difference_in_changes_between_members_as_percent_of_their_mean_size": 3.7}}}, {"quantity": "the mean of the two charges' relaxation energies, in eV", "methods_and_checks": ["DFT, in supercells of 120 to 224 sites, with the screened hybrid HSE06, r²SCAN with 1/ε∞ of exact exchange (DD-r²SCAN), the middle-range hybrid HISS and plain r²SCAN. Each has its own band edges and its own curves, along the line between the two charges' minima. A small v is a vacancy. These missed their lab check: 20 in HSE06, mostly in GaN, were too large by 0.17 eV on average (53% of their mean), as an offset and not a factor, though changes within a host were good to 28%."], "members": [{"member": "(+2/+1)", "note": "+2 is never the stable charge.", "HSE06": 1.84, "DD-r²SCAN": 1.98, "HISS": 2.02, "r²SCAN": 1.73}, {"member": "(+1/0)", "HSE06": 1.33, "DD-r²SCAN": 1.51, "HISS": 1.45, "r²SCAN": 1.31}, {"member": "(0/-1)", "HSE06": 1.27, "DD-r²SCAN": 1.37, "HISS": 1.38, "r²SCAN": 1.25}, {"member": "(-1/-2)", "note": "Its own record has further notes.", "HSE06": 1.87, "DD-r²SCAN": 1.92, "HISS": 1.95, "r²SCAN": 1.85}, {"member": "(-2/-3)", "note": "Its own record has further notes.", "HSE06": 1.32, "DD-r²SCAN": 1.42, "HISS": 1.43, "r²SCAN": 1.28}], "agreement": {"margin": 0.03, "all methods": {"on_each_member's_sign": {"agree": 5, "disagree": 0}, "on_each_pair's_order": {"agree": 7}}, "DD-r²SCAN against HSE06": {"on_each_member's_sign": {"agree": 5, "disagree": 0}, "on_each_pair's_order": {"agree": 8, "disagree": 0}, "mean_difference": 0.114, "mean_absolute_difference_as_percent_of_the_mean_size": 7.5, "mean_absolute_difference_in_changes_between_members_as_percent_of_their_mean_size": 17.4}, "HISS against HSE06": {"on_each_member's_sign": {"agree": 5, "disagree": 0}, "on_each_pair's_order": {"agree": 8, "disagree": 0}, "mean_difference": 0.12, "mean_absolute_difference_as_percent_of_the_mean_size": 7.9, "mean_absolute_difference_in_changes_between_members_as_percent_of_their_mean_size": 12.2}, "r²SCAN against HSE06": {"on_each_member's_sign": {"agree": 5, "disagree": 0}, "on_each_pair's_order": {"agree": 7, "disagree": 0, "too_close_to_tell": 3}, "mean_difference": -0.042, "mean_absolute_difference_as_percent_of_the_mean_size": 2.8, "mean_absolute_difference_in_changes_between_members_as_percent_of_their_mean_size": 11.6}}}, {"quantity": "the classical barrier to capturing an electron, in eV, where the level is in the gap and the curves give one under 2.5", "methods_and_checks": ["DFT, in supercells of 120 to 224 sites, with the screened hybrid HSE06, r²SCAN with 1/ε∞ of exact exchange (DD-r²SCAN), the middle-range hybrid HISS and plain r²SCAN. Each has its own band edges and its own curves, along the line between the two charges' minima. A small v is a vacancy. These missed their lab check: half of 16 in HSE06 were 0.12 to 2.3 eV where the measured activation energy is under 0.09, so a high one doesn't show that the real capture is slow."], "members": [{"member": "(+2/+1)", "note": "+2 is never the stable charge. HSE06's is over 2.5."}, {"member": "(+1/0)"}, {"member": "(0/-1)", "r²SCAN": 0.08}, {"member": "(-1/-2)", "note": "Its own record has further notes. DD-r²SCAN's rests on an extended curve.", "HSE06": 0.07, "DD-r²SCAN": 0.02, "HISS": 0.0}, {"member": "(-2/-3)", "note": "Its own record has further notes.", "HSE06": 0.01, "DD-r²SCAN": 0.04, "HISS": 0.01, "r²SCAN": 0.04}]}]}